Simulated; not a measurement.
{"formula": "Ta4Ru5Sn", "space_group": "P4/mmm", "property": "relaxed structure and formation energy", "method": {"name": "r²SCAN", "program": "dft", "known_error": "On alloys and other crystals with few anions or none in our tests, it missed measured formation enthalpies by 0.05 eV per atom and volumes by 1.5% on average. Its competing phases and elements may have used any of our builds. Put on one zero, their energies agreed within 0.13 meV per atom in nine of ten, but about one magnetic run in fifty ended in another state."}, "notes": ["A learned potential took the relaxation's first steps, and DFT finished it. No distortion of lower symmetry was looked for, except any that an order of spins or orbitals brings, so the crystal may be unstable against one.", "The values with spin–orbit coupling rest on a further run, with no atom moved and the spins started along c. All the others leave it out.", "The hull is built from a list of measured and predicted phases of these elements, in the same method. Most of those were relaxed by a learned potential and then loosely by DFT, which in a few left the potential's cell as it was.", "In our tests the cohesive energies of 22 transition metals missed by 0.4 eV per atom on average, and a compound carries its elements' errors in proportion.", "The states at the Fermi level are averaged over about 0.1 eV.", "A label such as Ta1 counts that element's sites, in the structure's order.", "The formation energy is relative to bcc Ta, hcp Ru and grey Sn.", "Our list of phases has no other structure of this formula, so none was compared.", "r²SCAN puts grey tin, the reference for Sn, about 0.1 eV per atom too far below white tin, the metal (against the real difference in Mehl et al., arXiv:2010.07168). So a metal's formation energy can be about 0.1 eV too high for each Sn atom, as our fit to measured intermetallics also finds, with a wide scatter. That changes its energy above the hull only where elemental Sn is a competing phase.", "The magnetic orders were compared without spin–orbit coupling, which is strong on Ru, and can change which is lowest."], "caution": "Some of these results are doubtful; see the notes after them.", "values": {"formation_energy_eV_per_atom": -0.305, "energy_above_hull_meV_per_atom": 105, "cohesive_energy_eV_per_atom": 6.96, "band_gap_eV": 0.0, "states_at_fermi_level_per_eV_per_atom": 0.8, "unenhanced_sommerfeld_coefficient_mJ_per_K2_per_mol_of_atoms": 1.87, "density_g_per_cm3": 14.07, "volume_Å3_per_atom": 15.91, "magnetic_order": "ferromagnetic", "kind_of_order_is_decided_in_this_method": false, "net_moment_μB_per_formula_unit": 2.36, "formation_energy_with_spin_orbit_eV_per_atom": -0.312, "band_gap_with_spin_orbit_eV": 0.0, "states_at_fermi_level_with_spin_orbit_per_eV_per_atom": 0.79, "dimensions_of_bonding": 3, "is_polar": false, "nearest_neighbours_Å": {"Ta–Ru": 2.73, "Ru–Sn": 2.78}, "neighbours": {"Ta1": "8 Ru at 2.74 Å and 6 Ta (1 at 3.06, 1 at 3.07 and 4 at 3.21 Å)", "Ta2": "8 Ru (4 at 2.73 and 4 at 2.74 Å), 5 Ta (1 at 3.06 and 4 at 3.21 Å) and 1 Sn at 3.11 Å", "Ru1": "8 Ta at 2.74 Å and 6 Ru (2 at 3.07 and 4 at 3.21 Å)", "Ru2": "8 Ta at 2.74 Å and 6 Ru (1 at 3.04, 1 at 3.07 and 4 at 3.21 Å)", "Ru3": "4 Ta at 2.73 Å, 4 Sn at 2.78 Å and 6 Ru (1 at 3.04 and 5 at 3.21 Å)", "Sn": "8 Ru at 2.78 Å, 2 Ta at 3.11 Å and 4 Sn at 3.21 Å"}, "lowest_mixture_of_other_formulas": [{"formula": "TaRu", "space_group": "P2/m", "share_of_atoms": 0.45, "formation_energy_eV_per_atom": -0.429, "structure_is_from": "our own calculations"}, {"formula": "Ta2Ru3Sn2", "space_group": "R3m", "share_of_atoms": 0.35, "formation_energy_eV_per_atom": -0.39, "structure_is_from": "OQMD"}, {"formula": "Ta3Ru5", "space_group": "Pbam", "share_of_atoms": 0.2, "formation_energy_eV_per_atom": -0.401, "structure_is_by_analogy": true}], "energy_above_that_mixture_meV_per_atom": 105}, "structure": {"cell": {"a": 3.212, "c": 15.42}, "sites": [["Ta", "2g", 0, 0, 0.0995], ["Ta", "2g", 0, 0, 0.298], ["Ru", "1c", 0.5, 0.5, 0], ["Ru", "2h", 0.5, 0.5, 0.1989], ["Ru", "2h", 0.5, 0.5, 0.3959], ["Sn", "1b", 0, 0, 0.5]], "relaxed_in": "r²SCAN", "before_relaxation": {"source": "a calculated one from the Alexandria database", "space_group": "P4/mmm", "cell": {"a": 3.237, "c": 15.46}, "sites": [["Ta", "2g", 0, 0, 0.0995], ["Ta", "2g", 0, 0, 0.2959], ["Ru", "1c", 0.5, 0.5, 0], ["Ru", "2h", 0.5, 0.5, 0.1974], ["Ru", "2h", 0.5, 0.5, 0.3952], ["Sn", "1b", 0, 0, 0.5]]}}, "notes_on_the_results": {"notes": ["In a separate calculation of its elastic constants at 0 K, a strain lowered the structure's energy, so it came out mechanically unstable. These values are for it undistorted.", "The magnetic order is undecided, since the lowest states are too close to rank with confidence. DFT often gives a metal weak moments that the real one lacks, so this one's may not be real."]}, "run_times": {"relaxation_and_ground_state": ["The learned potential PET-MAD, first guess at the structure, which DFT may not use (10 atoms): 12 s on 4 vCPUs (Intel Xeon).", "r²SCAN single point, 12 runs (10 atoms): from 8 s (256 k-points, light settings) to 1.7 min (256 k-points, spin-polarised, light settings) on 4 vCPUs, summing to 6.5 min.", "r²SCAN single point, 17 runs (spin-polarised): from 12 s (20 atoms, 128 k-points, light settings) to 91 s (40 atoms, 64 k-points, light settings) on 16 vCPUs, summing to 7.2 min.", "r²SCAN relaxation, 5 runs (spin-polarised): from 13 s (10 atoms, 256 k-points, 7 steps) to 2.7 min (20 atoms, 288 k-points, 4 steps) on 16 vCPUs, summing to 4.0 min.", "r²SCAN single point, 8 runs (20 atoms, 128 k-points, spin-polarised, light settings): 36 to 70 s each on 16 vCPUs (AMD EPYC), summing to 6.0 min.", "r²SCAN single point with band energies (10 atoms, 576 k-points, bands at 145 k-points, spin-polarised): 24 s on 16 vCPUs (AMD EPYC).", "r²SCAN single point with density of states (10 atoms, 162 k-points, 1,296-point k-mesh for the density of states, spin-polarised): 16 s on 16 vCPUs (Intel Xeon).", "r²SCAN+SOC single point with density of states (10 atoms, 162 k-points, 1,296-point k-mesh for the density of states): 35 s on 16 vCPUs (AMD EPYC).", "Together these used 5.4 vCPU-hours."]}}